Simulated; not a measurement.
{"series": "Wet etching of In(OH)₂(H₂O)–OSi(OH)₃, with 3 further water molecules", "what_changes": "the etchant", "about": "These values are gathered from the members' own records, and the series may have further members that aren't given here. A pair of members is compared in the methods that have both. The methods disagree on it if two put it in opposite orders, each by more than any stated margin, and it's otherwise too close to tell if one is within that margin. Signs are counted likewise. A percentage is null where the mean size is within the margin. Agreement between methods doesn't show that they're right.", "quantities": [{"quantity": "the free-energy barrier at 25 °C, in kJ/mol, as the largest rise from the separate reactants, their complex or an intermediate", "methods_and_checks": ["Each cluster is a free molecule, whose name gives the bond that breaks after a dash, or as atoms 1 and 2 of its SMILES, and one step's rate isn't a film's etch rate. The functionals' values are def2-TZVPD single points by PySCF 2.15.1, in SMD water unless another continuum is named, on B3LYP-D4's structures, which a learned potential proposed, and with B3LYP-D4's vibrations. Any CCSD(T) is Psi4 1.11's DLPNO, with MP2's correction to the basis limit and ωB97M-V's solvation. The separate reactants are the cluster alone, and the etchant with its waters, each at 1 mol/L but for water, which is pure. Every method's barrier is along the path whose top is the lowest found by ωB97M-V, though it may start from a minimum beside that path, and every method's highest free energy is on that same path, which needn't be the lowest by the other methods. These calculations missed their check against measurements. ωB97M-V's barriers are 13 kJ/mol (17%) off on average for molecules in water, and order 49 of 53 clearly different pairs rightly, but its differences are about as far off as the measured ones are large. Against films' etch rates it's 27 kJ/mol (30%) off for Si, Ge and their compounds, and 44 (54%) too low for metals' oxides. It orders only 24 of 35 clear pairs of films rightly, and wrongly makes nitride faster than silica in dilute HF, and Ge slower than Si in H₂O₂.", "A metal starts with at most four neighbours here, fewer than it has in many solids, and so may react far more easily than its film. Its levels include its uptake of water, which is taken to be fast, so they aren't like for like with a nonmetal's. It can take up only the case's own few waters, which it shares with any second metal, so it may still have too few.", {"for": ["OH⁻", "H₃O⁺ (hydrolysis)"], "about": "Water's own path also runs in such a bath, so a barrier above water's doesn't mean that this etchant slows the step."}, {"for": ["HF with H₃O⁺", "HCl"], "about": "The etchant's parts start together, and the cost of bringing them together from a dilute bath is left out."}], "members": [{"member": "water", "note": "Hydrolysis.", "ωB97M-V": 28.8, "PBE0-D3(BJ)": 31.7, "r²SCAN-D4": 25.3, "LC-ωPBE-D3(BJ)": 30.7, "ωB97M-V in C-PCM": 30.3}, {"member": "OH⁻", "note": "Hydrolysis.", "ωB97M-V": 24.5, "PBE0-D3(BJ)": 19.1, "r²SCAN-D4": 25.3, "LC-ωPBE-D3(BJ)": 20.3, "ωB97M-V in C-PCM": 25.2}, {"member": "H₃O⁺ (hydrolysis)", "note": "Hydrolysis. Its record lists a doubt.", "ωB97M-V": 42.2, "PBE0-D3(BJ)": 36.7, "r²SCAN-D4": 39.7, "LC-ωPBE-D3(BJ)": 41.0, "ωB97M-V in C-PCM": 46.1}, {"member": "HF", "note": "Binding first.", "ωB97M-V": 37.1, "PBE0-D3(BJ)": 35.6, "r²SCAN-D4": 32.3, "LC-ωPBE-D3(BJ)": 35.7, "ωB97M-V in C-PCM": 36.0}, {"member": "F⁻", "note": "Binding first.", "ωB97M-V": 29.5, "PBE0-D3(BJ)": 28.5, "r²SCAN-D4": 23.0, "LC-ωPBE-D3(BJ)": 27.1, "ωB97M-V in C-PCM": 25.1}, {"member": "HF₂⁻", "note": "Binding first.", "ωB97M-V": 35.4, "PBE0-D3(BJ)": 36.3, "r²SCAN-D4": 32.4, "LC-ωPBE-D3(BJ)": 34.9, "ωB97M-V in C-PCM": 31.4}, {"member": "HF with H₃O⁺", "note": "Binding first. Its zero leaves out the coming together of HF and H₃O⁺ from a dilute bath, whose free energy is +21 kJ/mol by ωB97M-V at 1 mol/L, from three waters round each.", "ωB97M-V": 38.8, "PBE0-D3(BJ)": 47.3, "r²SCAN-D4": 41.4, "LC-ωPBE-D3(BJ)": 44.6, "ωB97M-V in C-PCM": 35.9}, {"member": "H₃PO₄", "note": "Binding first.", "ωB97M-V": 45.2, "PBE0-D3(BJ)": 52.9, "r²SCAN-D4": 47.6, "LC-ωPBE-D3(BJ)": 50.8, "ωB97M-V in C-PCM": 36.1}, {"member": "HCl", "note": "Binding first. Its zero leaves out the coming together of Cl⁻ and H₃O⁺ from a dilute bath, whose free energy is +22 kJ/mol by ωB97M-V at 1 mol/L, from three waters round each.", "ωB97M-V": 31.5, "PBE0-D3(BJ)": 23.8, "r²SCAN-D4": 25.8, "LC-ωPBE-D3(BJ)": 28.9, "ωB97M-V in C-PCM": 29.1}, {"member": "H₂O₂, keeping its O–O bond", "note": "Binding first. Its record lists a doubt.", "ωB97M-V": 42.8, "PBE0-D3(BJ)": 37.8, "r²SCAN-D4": 39.5, "LC-ωPBE-D3(BJ)": 43.2, "ωB97M-V in C-PCM": 45.7}], "agreement": {"margin": 4.0, "all methods": {"on_each_member's_sign": {"agree": 10, "disagree": 0}, "on_each_pair's_order": {"agree": 22, "disagree": 4, "too_close_to_tell": 19}}, "PBE0-D3(BJ) against ωB97M-V": {"on_each_member's_sign": {"agree": 10, "disagree": 0}, "on_each_pair's_order": {"agree": 28, "disagree": 0, "too_close_to_tell": 17}, "mean_difference": -0.61, "mean_absolute_difference_as_percent_of_the_mean_size": 13.0, "mean_absolute_difference_in_changes_between_members_as_percent_of_their_mean_size": 80.2}, "r²SCAN-D4 against ωB97M-V": {"on_each_member's_sign": {"agree": 10, "disagree": 0}, "on_each_pair's_order": {"agree": 30, "disagree": 0, "too_close_to_tell": 15}, "mean_difference": -2.35, "mean_absolute_difference_as_percent_of_the_mean_size": 9.9, "mean_absolute_difference_in_changes_between_members_as_percent_of_their_mean_size": 45.7}, "LC-ωPBE-D3(BJ) against ωB97M-V": {"on_each_member's_sign": {"agree": 10, "disagree": 0}, "on_each_pair's_order": {"agree": 33, "disagree": 0, "too_close_to_tell": 12}, "mean_difference": 0.14, "mean_absolute_difference_as_percent_of_the_mean_size": 7.3, "mean_absolute_difference_in_changes_between_members_as_percent_of_their_mean_size": 47.1}, "ωB97M-V in C-PCM against ωB97M-V": {"on_each_member's_sign": {"agree": 10, "disagree": 0}, "on_each_pair's_order": {"agree": 28, "disagree": 0, "too_close_to_tell": 17}, "mean_difference": -1.49, "mean_absolute_difference_as_percent_of_the_mean_size": 9.2, "mean_absolute_difference_in_changes_between_members_as_percent_of_their_mean_size": 55.9}}}, {"quantity": "the path's highest free energy above the separate reactants at 25 °C, in kJ/mol", "methods_and_checks": ["Each cluster is a free molecule, whose name gives the bond that breaks after a dash, or as atoms 1 and 2 of its SMILES, and one step's rate isn't a film's etch rate. The functionals' values are def2-TZVPD single points by PySCF 2.15.1, in SMD water unless another continuum is named, on B3LYP-D4's structures, which a learned potential proposed, and with B3LYP-D4's vibrations. Any CCSD(T) is Psi4 1.11's DLPNO, with MP2's correction to the basis limit and ωB97M-V's solvation. The separate reactants are the cluster alone, and the etchant with its waters, each at 1 mol/L but for water, which is pure. Every method's barrier is along the path whose top is the lowest found by ωB97M-V, though it may start from a minimum beside that path, and every method's highest free energy is on that same path, which needn't be the lowest by the other methods. These calculations missed their check against measurements. ωB97M-V's barriers are 13 kJ/mol (17%) off on average for molecules in water, and order 49 of 53 clearly different pairs rightly, but its differences are about as far off as the measured ones are large. Against films' etch rates it's 27 kJ/mol (30%) off for Si, Ge and their compounds, and 44 (54%) too low for metals' oxides. It orders only 24 of 35 clear pairs of films rightly, and wrongly makes nitride faster than silica in dilute HF, and Ge slower than Si in H₂O₂.", "A metal starts with at most four neighbours here, fewer than it has in many solids, and so may react far more easily than its film. Its levels include its uptake of water, which is taken to be fast, so they aren't like for like with a nonmetal's. It can take up only the case's own few waters, which it shares with any second metal, so it may still have too few.", {"for": ["OH⁻", "H₃O⁺ (hydrolysis)"], "about": "Water's own path also runs in such a bath, so a barrier above water's doesn't mean that this etchant slows the step."}, {"for": ["HF with H₃O⁺", "HCl"], "about": "The etchant's parts start together, and the cost of bringing them together from a dilute bath is left out."}], "members": [{"member": "water", "ωB97M-V": 2.7, "PBE0-D3(BJ)": 5.0, "r²SCAN-D4": -11.0, "LC-ωPBE-D3(BJ)": 7.7, "ωB97M-V in C-PCM": -5.0}, {"member": "OH⁻", "ωB97M-V": -34.6, "PBE0-D3(BJ)": -35.8, "r²SCAN-D4": -44.1, "LC-ωPBE-D3(BJ)": -28.7, "ωB97M-V in C-PCM": -57.1}, {"member": "H₃O⁺ (hydrolysis)", "PBE0-D3(BJ)": -10.5, "r²SCAN-D4": -22.1, "LC-ωPBE-D3(BJ)": -7.1, "ωB97M-V in C-PCM": -25.8}, {"member": "HF", "ωB97M-V": -18.8, "PBE0-D3(BJ)": -9.6, "r²SCAN-D4": -30.5, "LC-ωPBE-D3(BJ)": -13.8, "ωB97M-V in C-PCM": -31.6}, {"member": "F⁻", "ωB97M-V": -2.8, "PBE0-D3(BJ)": -0.6, "r²SCAN-D4": -22.3, "LC-ωPBE-D3(BJ)": 5.3, "ωB97M-V in C-PCM": -24.3}, {"member": "HF₂⁻", "ωB97M-V": -18.9, "PBE0-D3(BJ)": -6.9, "r²SCAN-D4": -36.5, "LC-ωPBE-D3(BJ)": -5.9, "ωB97M-V in C-PCM": -34.9}, {"member": "HF with H₃O⁺", "ωB97M-V": -71.8, "PBE0-D3(BJ)": -46.5, "r²SCAN-D4": -66.5, "LC-ωPBE-D3(BJ)": -55.2, "ωB97M-V in C-PCM": -88.5}, {"member": "H₃PO₄", "ωB97M-V": -46.9, "PBE0-D3(BJ)": -34.0, "r²SCAN-D4": -55.6, "LC-ωPBE-D3(BJ)": -38.3, "ωB97M-V in C-PCM": -59.0}, {"member": "HCl", "ωB97M-V": -61.6, "PBE0-D3(BJ)": -42.9, "r²SCAN-D4": -59.2, "LC-ωPBE-D3(BJ)": -49.4, "ωB97M-V in C-PCM": -80.3}, {"member": "H₂O₂, keeping its O–O bond", "ωB97M-V": 8.4, "PBE0-D3(BJ)": 8.4, "r²SCAN-D4": -10.4, "LC-ωPBE-D3(BJ)": 15.1, "ωB97M-V in C-PCM": 2.1}]}, {"quantity": "the free energy of the whole reaction with the neutral reagent, between separate molecules with no explicit water at 25 °C, in kJ/mol", "methods_and_checks": ["Each cluster is a free molecule, whose name gives the bond that breaks after a dash, or as atoms 1 and 2 of its SMILES, and one step's rate isn't a film's etch rate. The functionals' values are def2-TZVPD single points by PySCF 2.15.1, in SMD water unless another continuum is named, on B3LYP-D4's structures, which a learned potential proposed, and with B3LYP-D4's vibrations. Any CCSD(T) is Psi4 1.11's DLPNO, with MP2's correction to the basis limit and ωB97M-V's solvation. The separate reactants are the cluster alone, and the etchant with its waters, each at 1 mol/L but for water, which is pure.", "Against eight measured equilibria, ωB97M-V's net reactions are 28 kJ/mol (109%) too favourable for the four in which HF replaces a borate's OH, and 6 (47%) off on average for the rest.", {"for": ["HF"], "about": "Against the NBS tables (Wagman et al., J. Phys. Chem. Ref. Data 11, Suppl. 2, 1982), ωB97M-V in SMD hydrates a lone HF 14 kJ/mol (43%) too weakly, and a water 4 kJ/mol (16%) too strongly, which by itself makes the side with HF too high."}], "members": [{"member": "water", "ωB97M-V": 11.4, "PBE0-D3(BJ)": 12.9, "r²SCAN-D4": 11.9, "LC-ωPBE-D3(BJ)": 13.1, "CCSD(T)": 13.0, "ωB97M-V in C-PCM": 17.2}, {"member": "HF", "ωB97M-V": -30.1, "PBE0-D3(BJ)": -27.6, "r²SCAN-D4": -31.3, "LC-ωPBE-D3(BJ)": -30.6, "CCSD(T)": -26.1, "ωB97M-V in C-PCM": -22.4}, {"member": "H₃PO₄", "ωB97M-V": -31.8, "PBE0-D3(BJ)": -33.2, "r²SCAN-D4": -33.1, "LC-ωPBE-D3(BJ)": -31.8, "CCSD(T)": -29.9, "ωB97M-V in C-PCM": -19.9}, {"member": "HCl", "ωB97M-V": -77.6, "PBE0-D3(BJ)": -80.3, "r²SCAN-D4": -77.4, "LC-ωPBE-D3(BJ)": -74.0, "CCSD(T)": -75.3, "ωB97M-V in C-PCM": -71.3}, {"member": "H₂O₂, keeping its O–O bond", "ωB97M-V": 25.1, "PBE0-D3(BJ)": 25.5, "r²SCAN-D4": 20.7, "LC-ωPBE-D3(BJ)": 29.1, "CCSD(T)": 27.3, "ωB97M-V in C-PCM": 30.9}], "agreement": {"margin": 4.0, "all methods": {"on_each_member's_sign": {"agree": 5, "disagree": 0}, "on_each_pair's_order": {"agree": 9, "disagree": 0, "too_close_to_tell": 1}}, "PBE0-D3(BJ) against ωB97M-V": {"on_each_member's_sign": {"agree": 5, "disagree": 0}, "on_each_pair's_order": {"agree": 9, "disagree": 0, "too_close_to_tell": 1}, "mean_difference": 0.06, "mean_absolute_difference_as_percent_of_the_mean_size": 4.8, "mean_absolute_difference_in_changes_between_members_as_percent_of_their_mean_size": 5.3}, "r²SCAN-D4 against ωB97M-V": {"on_each_member's_sign": {"agree": 5, "disagree": 0}, "on_each_pair's_order": {"agree": 9, "disagree": 0, "too_close_to_tell": 1}, "mean_difference": -1.24, "mean_absolute_difference_as_percent_of_the_mean_size": 4.3, "mean_absolute_difference_in_changes_between_members_as_percent_of_their_mean_size": 4.5}, "LC-ωPBE-D3(BJ) against ωB97M-V": {"on_each_member's_sign": {"agree": 5, "disagree": 0}, "on_each_pair's_order": {"agree": 9, "disagree": 0, "too_close_to_tell": 1}, "mean_difference": 1.76, "mean_absolute_difference_as_percent_of_the_mean_size": 5.6, "mean_absolute_difference_in_changes_between_members_as_percent_of_their_mean_size": 5.1}, "CCSD(T) against ωB97M-V": {"on_each_member's_sign": {"agree": 5, "disagree": 0}, "on_each_pair's_order": {"agree": 9, "disagree": 0, "too_close_to_tell": 1}, "mean_difference": 2.4, "mean_absolute_difference_as_percent_of_the_mean_size": 6.8, "mean_absolute_difference_in_changes_between_members_as_percent_of_their_mean_size": 2.1}, "ωB97M-V in C-PCM against ωB97M-V": {"on_each_member's_sign": {"agree": 5, "disagree": 0}, "on_each_pair's_order": {"agree": 9, "disagree": 0, "too_close_to_tell": 1}, "mean_difference": 7.5, "mean_absolute_difference_as_percent_of_the_mean_size": 21.3, "mean_absolute_difference_in_changes_between_members_as_percent_of_their_mean_size": 5.7}}}]}